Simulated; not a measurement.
{"film": "amorphous In–Ga–Zn oxide (In:Ga:Zn = 2:2:1)", "defect": "one added H", "method": "Plane-wave PAW DFT in VASP 6.6.1, with the potentials In_d, Ga_d_GW, Zn, O and H, at 450 eV, in a periodic amorphous cell of about 72 metal atoms, made self-consistent at the one k-point (¼, ¼, ¼). Each run begins with a rough one in PBEsol, which in a charged cell gives a BRMIX warning, as it starts from neutral atoms. Every run is a single point at a structure that r²SCAN relaxed in our DFT code, in a cell that a learned potential had quenched. A defect's structure is a minimum from a search about one site. It needn't be the lowest there, nor its charge the stable one. The cell has one defect for about 100 O, and a uniform background cancels any charge. Its O are matched to the perfect film's by the least movement, which also names any vacant site, and a distance from the defect is from the nearest of that site and its H. The O K edge is the absorption of X-rays by one O's 1s electron, in the dipole approximation, as the mean of three polarisations. The cell is made self-consistent, without spin, with a whole 1s electron or half of one taken from that O and from the cell, in the meta-GGA r²SCAN or LAK. With that density held, the empty levels are found at four special k-points. A line's energy is its level, plus the cost in total energy of the whole hole in the same functional, plus one constant for each method, which puts crystalline ZnO's highest peak at 537.6 eV, the median of seven published spectra, which span 1.1 eV. Lines are Gaussians, 1 eV wide at half height, and there are no vibrations or excitations of a second electron. Everything is for 528 to 548 eV. The edge is where the cross-section first reaches 0.25 Mb, the mean energy is weighted by it, and a peak is a maximum that stands out by 3% of the highest. An initial-state shift is the depth of r²SCAN's 1s level with no hole, less the mean in the perfect cell. For that, the levels of the half of the atoms that lie furthest from the defect are aligned with the perfect cell's. The O is the hydroxyl's, or at a vacancy the one within 4 Å whose level the vacancy changes most, up or down. It's compared with the O at the same site of the perfect film. A film's spectrum would be the mean over all its O. The initial-state shifts aren't corrected for the charged defect's periodic images or background. In, Ga and Zn count as bonded to O within 2.65, 2.35 and 2.5 Å, and to H within 2.45, 2.2 and 2.25, and H to O within 1.3.", "film's_making": "The film is modelled by 8 cubic, periodic and stoichiometric cells of 168 atoms, with no surface and no hydrogen of their own. A learned potential cooled each from a melt, at 10 K/ps from 1,900 to 700 K, at no pressure. r²SCAN relaxed the cells to zero pressure, though a cube keeps a shear stress of about 1 GPa, and aged them: it put a vacancy (neutral, and +2) or a proton at each O, or a hydride beside each metal atom, relaxed, undid that and relaxed again, and kept any form that was over 0.04 eV lower with no O–O or metal–metal bond. A wider search can still find lower ones. A sputtered or ALD film isn't made so, and its structure may differ.", "known_errors": "At three sites in r²SCAN with a whole hole, a 3×3×3 mesh in place of the four k-points changed the cross-section by 1% on average, and moved the edge and peaks by at most 0.1 eV, though a faint peak can come or go. No larger cell was tried, and no second code has repeated a spectrum.", "lab_check": "Six measured peaks of crystalline β-Ga₂O₃, In₂O₃ and Mg(OH)₂ were compared with our nearest ones. On the scale that we had fixed beforehand, from the highest peaks of ZnO and MgO, r²SCAN's with a whole hole were 1.0 eV off on average, or 30% of the peaks' spacing, which misses our bar of 15%. That matched different peaks of MgO, so after seeing the spectra we set the scale here on ZnO alone. On it the miss is 0.5 eV (15%) with a whole hole in either functional, which is no fresh test. Half a hole does as well on the oxides, but gives no separate first peak in the hydroxide. The heights weren't checked, and we found no measured spectrum of a film like these or of a defect.", "series": "O K edges: added H atoms in amorphous In–Ga–Zn oxide (In:Ga:Zn = 2:2:1)", "cell": {"name": "cell 8, site 164", "atoms_with_no_defect": "In28 Ga28 Zn14 O98", "side_Å": 12.98, "film's_density_g/cm³": 5.88}, "charge": "+1", "hydrogen_is": "a hydroxyl", "atoms_within_4_Å_of_the_defect_or_described_below,_by_their_numbers_in_this_cell,_xyz_in_Å": "H 168: 0.00 0.00 0.00; O 101: 0.92 -0.39 -0.22; O 137: -1.18 0.98 0.10; In 4: 1.47 1.55 -0.97; In 27: 1.34 -1.57 1.64; O 163: -0.86 -1.77 1.77; In 0: 0.61 -1.20 -2.36; In 19: -2.50 -0.46 1.04; O 155: 0.86 2.60 0.83; Ga 34: -1.03 2.62 0.91; O 116: -1.54 -0.39 -2.65; Zn 63: -2.39 1.11 -1.64; O 82: -0.35 -2.82 -1.64; O 152: 1.62 0.56 -2.89; O 162: 2.52 0.09 2.42; O 111: -2.80 -2.16 -0.23; In 3: -1.06 -3.43 0.24; Zn 58: 1.77 1.84 2.61; O 133: 0.52 3.02 -2.07; O 164: -3.78 0.70 -0.29; O 108: -2.73 0.88 2.65; O 94: 0.94 -3.73 0.95", "about_this_form": ["The film doesn't go back once this defect is undone, so its changes include a lasting rearrangement."], "O": "atom 101", "is": "a hydroxyl's O", "neighbours_(and_how_many_O_each_metal_has)": "In at 2.16 Å (5 O), In at 2.24 Å (6 O), In at 2.30 Å (6 O); H at 1.020 Å", "from_the_defect_Å": 1.02, "in_the_perfect_film": "In at 2.02 Å (5 O), In at 2.11 Å (6 O), In at 2.15 Å (6 O)", "moved_from_there_Å": 0.37, "initial-state_shift_in_r²SCAN_eV": 0.96, "of_which_the_change_from_the_perfect_film_eV": 1.24, "absorption_in_the_perfect_film": {"cross-section_in_Mb_at_every_0.5_eV_from_528_eV": {"r²SCAN, whole hole": "0.00 0.00 0.00 0.00 0.04 0.15 0.26 0.41 0.67 0.92 1.02 0.97 0.76 0.58 0.49 0.48 0.51 0.54 0.63 0.72 0.74 0.64 0.53 0.52 0.53 0.51 0.45 0.36 0.30 0.28 0.29 0.33 0.39 0.40 0.38 0.38 0.37 0.35 0.31 0.30 0.30", "r²SCAN, half a hole": "0.00 0.00 0.00 0.01 0.06 0.15 0.28 0.45 0.65 0.82 1.02 1.14 1.00 0.77 0.62 0.59 0.60 0.65 0.73 0.88 0.89 0.75 0.70 0.72 0.68 0.64 0.54 0.42 0.35 0.34 0.37 0.43 0.45 0.43 0.42 0.44 0.43 0.38 0.34 0.32 0.34", "LAK, whole hole": "0.00 0.00 0.00 0.01 0.06 0.16 0.26 0.40 0.68 0.92 1.01 0.94 0.74 0.58 0.49 0.48 0.51 0.54 0.62 0.70 0.69 0.60 0.51 0.50 0.51 0.50 0.44 0.35 0.30 0.28 0.29 0.32 0.39 0.40 0.37 0.37 0.37 0.34 0.31 0.29 0.30"}, "peaks_in_eV_(and_Mb)": {"r²SCAN, whole hole": "533.1 (1.03), 537.8 (0.74), 544.3 (0.41)", "r²SCAN, half a hole": "533.5 (1.14), 537.7 (0.91), 543.9 (0.45)", "LAK, whole hole": "533.1 (1.01), 537.7 (0.71), 544.3 (0.40)"}, "edge_eV": {"r²SCAN, whole hole": 530.94, "r²SCAN, half a hole": 530.9, "LAK, whole hole": 530.96}, "mean_energy_eV": {"r²SCAN, whole hole": 538.06, "r²SCAN, half a hole": 538.15, "LAK, whole hole": 538.01}}, "absorption_with_the_defect": {"cross-section_in_Mb_at_every_0.5_eV_from_528_eV": {"r²SCAN, whole hole": "0.00 0.00 0.00 0.00 0.00 0.00 0.00 0.00 0.03 0.09 0.23 0.47 0.79 1.01 0.97 0.76 0.58 0.52 0.59 0.74 0.83 0.93 1.04 1.19 1.25 1.12 0.89 0.66 0.49 0.43 0.39 0.33 0.27 0.29 0.38 0.41 0.39 0.38 0.37 0.35 0.35", "r²SCAN, half a hole": "0.00 0.00 0.00 0.00 0.00 0.00 0.00 0.01 0.05 0.12 0.24 0.44 0.70 0.99 1.07 0.87 0.64 0.53 0.53 0.59 0.70 0.80 0.88 0.92 0.93 1.10 1.36 1.33 1.06 0.87 0.64 0.42 0.37 0.47 0.52 0.48 0.47 0.47 0.45 0.44 0.44", "LAK, whole hole": "0.00 0.00 0.00 0.00 0.00 0.00 0.00 0.00 0.02 0.08 0.20 0.43 0.76 1.00 0.99 0.80 0.62 0.53 0.57 0.73 0.84 0.89 1.00 1.15 1.21 1.09 0.87 0.66 0.48 0.42 0.39 0.35 0.30 0.29 0.36 0.40 0.39 0.38 0.36 0.35 0.34"}, "peaks_in_eV_(and_Mb)": {"r²SCAN, whole hole": "534.6 (1.03), 539.9 (1.26), 545.4 (0.41)", "r²SCAN, half a hole": "534.8 (1.08), 541.2 (1.40), 544.9 (0.52)", "LAK, whole hole": "534.7 (1.04), 539.9 (1.21), 545.5 (0.40)"}, "edge_eV": {"r²SCAN, whole hole": 533.06, "r²SCAN, half a hole": 533.03, "LAK, whole hole": 533.14}, "mean_energy_eV": {"r²SCAN, whole hole": 539.4, "r²SCAN, half a hole": 539.92, "LAK, whole hole": 539.4}}, "change_from_the_perfect_film_eV": {"edge": {"r²SCAN, whole hole": 2.12, "r²SCAN, half a hole": 2.12, "LAK, whole hole": 2.19}, "mean energy": {"r²SCAN, whole hole": 1.34, "r²SCAN, half a hole": 1.77, "LAK, whole hole": 1.39}}, "run_times": ["r²SCAN ground state, with core levels and field gradients, in VASP, 2 runs (168 to 169 atoms): 689 to 729 s each on 16 vCPUs (AMD EPYC).", "r²SCAN single point with a core hole, and its absorption at that density, in VASP, 2 runs (168 to 169 atoms): 1,401 to 2,771 s each on 16 vCPUs (AMD EPYC, Intel Xeon).", "r²SCAN single point with half a core hole, and its absorption at that density, in VASP, 2 runs (168 to 169 atoms): 2,458 to 2,813 s each on 16 vCPUs (AMD EPYC).", "LAK single point with a core hole, and its absorption at that density, in VASP, 2 runs (168 to 169 atoms): 1,748 to 2,351 s each on 16 vCPUs (AMD EPYC).", "LAK ground state, with core levels and field gradients, in VASP, 2 runs (168 to 169 atoms): 610 to 864 s each on 16 vCPUs (AMD EPYC, Intel Xeon)."]}